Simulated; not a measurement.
{"formula": "La", "space_group": "P6_3/mmc", "property": "the elastic constants, and the bulk, shear and Young's moduli", "method": {"name": "small strains, starting from the crystal as relaxed in revTPSS", "program": "VASP 6.6.1", "run_in": "revTPSS", "as_run": ["VASP strained the relaxed crystal, in revTPSS."], "in_general": "The cell is strained slightly along each independent direction, its atoms are relaxed, and the elastic constants are read from the stresses, in the ground state's own method and magnetic order. The moduli are Hill's means for a dense polycrystal at 0 K. They say how a perfect crystal gives at first, and nothing of when it yields or breaks. Our DFT code, VASP or ABINIT gives the forces and stresses, and our own scripts fit the constants to them. Outside our DFT code they also relax the atoms, and they correct VASP's stress for its cutoff."}, "notes": ["VASP strained the relaxed crystal, in revTPSS."], "structure": {"cell": {"a": 3.71, "c": 11.872}, "sites": [["La", "2a", 0, 0, 0], ["La", "2c", "1/3", "2/3", 0.25]], "relaxed_in": "revTPSS", "starting_structure": "a measured one from the Crystallography Open Database"}, "values": {"bulk_modulus_in_GPa": 26, "shear_modulus_in_GPa": 17, "Young's_modulus_in_GPa": 42}, "notes_on_the_results": {"notes": ["Elastic constants in GPa (atoms relaxed under strains of about 2%, x along a and y in the plane of a and b): C₁₁ = 50.6, C₁₂ = 18.3, C₁₃ = 8.9, C₃₃ = 56.6, C₄₄ = 14.9.", "A polycrystal, by Hill's mean: bulk modulus 25.6 GPa, shear modulus 17.0 GPa, Young's modulus 41.8 GPa, Poisson's ratio 0.23."]}, "run_times": {"this_calculation": ["The learned potential PET-OMat, finite-difference Hessian to precondition DFT's relaxation, 4 runs (4 atoms): 1 to 12 s each on 4 vCPUs (AMD EPYC), summing to 25 s.", "VASP, revTPSS relaxation in a fixed cell for the elastic constants, 2 runs (4 atoms, 2,800 k-points, 1 step): 2.8 to 3.0 min each on 16 vCPUs (AMD EPYC).", "VASP, revTPSS relaxation in a fixed cell for the elastic constants, 2 runs (4 atoms, 2,800 k-points): 11 min (3 steps) and 19 min (5 steps) on 32 vCPUs (Intel Xeon).", "Together these used 17 vCPU-hours."]}}